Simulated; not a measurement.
{"formula": "Cu3GaTe4", "space_group": "Pmn2_1", "property": "Bader charges", "method": {"name": "r²SCAN+rVV10, with Bader's analysis of the density", "program": "our DFT code", "known_error": "In our tests on over 100 crystals, our DFT code's and VASP's mean charges of an element differed by 0.01 e in the median, and by about 0.3 e at most, in perchlorates, where our DFT code's match a calculation with all the electrons."}, "notes": ["A Bader charge is not an oxidation state: in a salt it's usually smaller, and in an alloy it also counts how the atoms share the space.", "Our own script averages the atoms' charges, and gives any maximum of the density on a bond between two like atoms of a non-metal or metalloid to those atoms.", "Electrons between the atoms, as in an electride, count as an atom's unless the density has a maximum there.", "The values leave out spin–orbit coupling."], "structure": {"cell": {"a": 8.207, "b": 7.154, "c": 6.976}, "sites": [["Cu", "2a", 0, 0.1659, 0], ["Cu", "4b", 0.2492, 0.6665, 0.0011], ["Ga", "2a", 0, 0.8366, 0.4982], ["Te", "2a", 0, 0.179, 0.3609], ["Te", "2a", 0, 0.8354, 0.8761], ["Te", "4b", 0.2433, 0.3383, 0.8626]], "relaxed_in": "r²SCAN+rVV10", "starting_structure": "a calculated one from the Alexandria database"}, "values": {"mean_charges_e": {"Cu": 0.21, "Ga": 0.64, "Te": -0.32}, "mean_basin_volumes_Å3": {"Cu": 16.3, "Ga": 18.1, "Te": 34.4}}, "ground_state": {"method": "r²SCAN+rVV10", "program": "our DFT code", "energy_above_hull_meV_per_atom": 18, "magnetic_order": "none"}, "run_times": {"this_property": ["Our DFT code, r²SCAN+rVV10 single point with Bader charges (16 atoms, 216 k-points): 40 s on 16 vCPUs (AMD EPYC)."]}}